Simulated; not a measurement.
{"series": "β-Hydride elimination from X in Hf(NMe2)3X, in the gas", "what_changes": "the ligand X", "about": "These values are gathered from the members' own records, and the series may have further members that aren't given here. A pair of members is compared in the methods that have both. The methods disagree on it if two put it in opposite orders, each by more than any stated margin, and it's otherwise too close to tell if one is within that margin. Signs are counted likewise. A percentage is null where the mean size is within the margin. Agreement between methods doesn't show that they're right.", "quantities": [{"quantity": "the reaction's enthalpy at 298 K, in kJ/mol", "methods_and_checks": ["Single points, in Gaussian bases, on PBE0-D3(BJ) structures, with shared vibrational and spin–orbit terms. CCSD(T) is in a triple-zeta basis, with MP2's correction to quadruple zeta. A member may never have been made. The check that follows covers only the members that are marked as within it. On 16 measured enthalpies of reductive elimination (of H2, CH4, SiH4 or a halogen, mostly from groups 13 and 14), ωB97M-V is off by a mean of 11 kJ/mol (3.7%), and passes the marks that were set beforehand."], "members": [{"member": "HfEt(NMe2)3 (X = Et)", "ωB97M-V": 114.0, "PBE0-D3(BJ)": 128.7, "r²SCAN-D4": 121.1, "ωB97M(2)": 116.6, "CCSD(T)": 111.8}, {"member": "Hf(nPr)(NMe2)3 (X = nPr, propyl)", "ωB97M-V": 106.6, "PBE0-D3(BJ)": 117.9, "r²SCAN-D4": 109.5, "ωB97M(2)": 109.4, "CCSD(T)": 105.8}, {"member": "Hf(iPr)(NMe2)3 (X = iPr, isopropyl)", "ωB97M-V": 96.4, "PBE0-D3(BJ)": 108.7, "r²SCAN-D4": 100.3, "ωB97M(2)": 100.0, "CCSD(T)": 96.4}, {"member": "Hf(nBu)(NMe2)3 (X = nBu, butyl)", "ωB97M-V": 110.1, "PBE0-D3(BJ)": 121.2, "r²SCAN-D4": 112.6, "ωB97M(2)": 113.0, "CCSD(T)": 109.3}, {"member": "Hf(iBu)(NMe2)3 (X = iBu, isobutyl)", "ωB97M-V": 100.3, "PBE0-D3(BJ)": 109.0, "r²SCAN-D4": 100.6, "ωB97M(2)": 103.7}, {"member": "Hf(tBu)(NMe2)3 (X = tBu, tert-butyl)", "ωB97M-V": 86.6, "PBE0-D3(BJ)": 96.2, "r²SCAN-D4": 87.3, "ωB97M(2)": 91.0, "CCSD(T)": 88.3}, {"member": "Hf(vinyl)(NMe2)3 (X = vinyl, vinyl)", "ωB97M-V": 179.3, "PBE0-D3(BJ)": 199.9, "r²SCAN-D4": 192.4, "ωB97M(2)": 177.6, "CCSD(T)": 176.0}, {"member": "Hf(NHMe)(NMe2)3 (X = NHMe, methylamido)", "ωB97M-V": 195.0, "PBE0-D3(BJ)": 208.7, "r²SCAN-D4": 204.4, "ωB97M(2)": 197.6, "CCSD(T)": 195.9}, {"member": "Hf(NHEt)(NMe2)3 (X = NHEt, ethylamido)", "ωB97M-V": 177.9, "PBE0-D3(BJ)": 189.0, "r²SCAN-D4": 183.4, "ωB97M(2)": 181.7, "CCSD(T)": 182.4}, {"member": "Hf(NHiPr)(NMe2)3 (X = NHiPr, isopropylamido)", "ωB97M-V": 172.4, "PBE0-D3(BJ)": 179.5, "r²SCAN-D4": 174.2, "ωB97M(2)": 176.3, "CCSD(T)": 177.6}, {"member": "Hf(NMe2)4 (X = NMe2, dimethylamido)", "ωB97M-V": 186.1, "PBE0-D3(BJ)": 198.2, "r²SCAN-D4": 192.2, "ωB97M(2)": 190.0, "CCSD(T)": 188.8}, {"member": "Hf(NMe2)3(NEtMe) (X = NEtMe, ethylmethylamido)", "ωB97M-V": 170.8, "PBE0-D3(BJ)": 178.8, "r²SCAN-D4": 172.5, "ωB97M(2)": 175.3, "CCSD(T)": 175.7}, {"member": "Hf(NMe2)3(NEt2) (X = NEt2, diethylamido)", "ωB97M-V": 170.2, "PBE0-D3(BJ)": 177.9, "r²SCAN-D4": 171.0, "ωB97M(2)": 174.6, "CCSD(T)": 175.7}, {"member": "Hf(NMe2)3(NiPr2) (X = NiPr2, diisopropylamido)", "ωB97M-V": 168.6, "PBE0-D3(BJ)": 173.2, "r²SCAN-D4": 164.3, "ωB97M(2)": 173.5}, {"member": "Hf(NMe2)3(OMe) (X = OMe, methoxo)", "ωB97M-V": 248.0, "PBE0-D3(BJ)": 257.1, "r²SCAN-D4": 258.0, "ωB97M(2)": 248.9, "CCSD(T)": 254.5}, {"member": "Hf(NMe2)3(OEt) (X = OEt, ethoxo)", "ωB97M-V": 225.8, "PBE0-D3(BJ)": 232.0, "r²SCAN-D4": 231.1, "ωB97M(2)": 228.2, "CCSD(T)": 236.2}, {"member": "Hf(NMe2)3(OiPr) (X = OiPr, isopropoxo)", "ωB97M-V": 214.2, "PBE0-D3(BJ)": 218.2, "r²SCAN-D4": 216.8, "ωB97M(2)": 218.0, "CCSD(T)": 227.2}, {"member": "Hf(NMe2)3(O2CH) (X = O2CH, formato)", "ωB97M-V": 178.4, "PBE0-D3(BJ)": 174.6, "r²SCAN-D4": 174.9, "ωB97M(2)": 177.6, "CCSD(T)": 185.5}], "agreement": {"margin": 4.0, "all methods": {"on_each_member's_sign": {"agree": 18, "disagree": 0}, "on_each_pair's_order": {"agree": 132, "disagree": 4, "too_close_to_tell": 17}}, "PBE0-D3(BJ) against ωB97M-V": {"on_each_member's_sign": {"agree": 18, "disagree": 0}, "on_each_pair's_order": {"agree": 136, "disagree": 2, "too_close_to_tell": 15}, "mean_difference": 9.34, "mean_absolute_difference_as_percent_of_the_mean_size": 6.1, "mean_absolute_difference_in_changes_between_members_as_percent_of_their_mean_size": 10.2}, "r²SCAN-D4 against ωB97M-V": {"on_each_member's_sign": {"agree": 18, "disagree": 0}, "on_each_pair's_order": {"agree": 137, "disagree": 0, "too_close_to_tell": 16}, "mean_difference": 3.66, "mean_absolute_difference_as_percent_of_the_mean_size": 2.8, "mean_absolute_difference_in_changes_between_members_as_percent_of_their_mean_size": 9.4}, "ωB97M(2) against ωB97M-V": {"on_each_member's_sign": {"agree": 18, "disagree": 0}, "on_each_pair's_order": {"agree": 135, "disagree": 0, "too_close_to_tell": 18}, "mean_difference": 2.91, "mean_absolute_difference_as_percent_of_the_mean_size": 2.0, "mean_absolute_difference_in_changes_between_members_as_percent_of_their_mean_size": 3.4}, "CCSD(T) against ωB97M-V": {"on_each_member's_sign": {"agree": 16, "disagree": 0}, "on_each_pair's_order": {"agree": 108, "disagree": 0, "too_close_to_tell": 12}, "mean_difference": 3.46, "mean_absolute_difference_as_percent_of_the_mean_size": 2.6, "mean_absolute_difference_in_changes_between_members_as_percent_of_their_mean_size": 9.5}}}, {"quantity": "the saddle point's enthalpy over the separate reactants at 298 K, in kJ/mol", "methods_and_checks": ["Single points, in Gaussian bases, on PBE0-D3(BJ) structures, with shared vibrational and spin–orbit terms. CCSD(T) is in a triple-zeta basis, with MP2's correction to quadruple zeta. A member may never have been made. The check that follows covers only the members that are marked as within it. A check on 9 measured activation energies (of β-hydride elimination from alkyls of B, Al and Ga, and of the decay of SiH4, Si2H6 and GeH4) missed its marks, as only 5 gave a saddle in PBE0. With ωB97M-V added for such saddles, 9 of the same cases give one, and ωB97M-V is off by a mean of 10 kJ/mol (6.3%), and most on Si2H6, whose saddle lies under its products. Its changes between like molecules are 83% off, and too few are clear for a verdict."], "members": [{"member": "HfEt(NMe2)3 (X = Et)", "ωB97M-V": 146.5, "PBE0-D3(BJ)": 146.7, "r²SCAN-D4": 137.4, "ωB97M(2)": 147.1, "CCSD(T)": 146.4}, {"member": "Hf(nPr)(NMe2)3 (X = nPr, propyl)", "ωB97M-V": 137.1, "PBE0-D3(BJ)": 136.7, "r²SCAN-D4": 127.4, "ωB97M(2)": 137.3, "CCSD(T)": 138.1}, {"member": "Hf(iPr)(NMe2)3 (X = iPr, isopropyl)", "ωB97M-V": 135.6, "PBE0-D3(BJ)": 136.2, "r²SCAN-D4": 127.0, "ωB97M(2)": 136.8, "CCSD(T)": 137.6}, {"member": "Hf(nBu)(NMe2)3 (X = nBu, butyl)", "ωB97M-V": 129.6, "PBE0-D3(BJ)": 133.4, "r²SCAN-D4": 124.5, "ωB97M(2)": 131.1, "CCSD(T)": 132.9}, {"member": "Hf(iBu)(NMe2)3 (X = iBu, isobutyl)", "ωB97M-V": 121.2, "PBE0-D3(BJ)": 125.2, "r²SCAN-D4": 117.1, "ωB97M(2)": 122.7}, {"member": "Hf(tBu)(NMe2)3 (X = tBu, tert-butyl)", "ωB97M-V": 141.7, "PBE0-D3(BJ)": 138.7, "r²SCAN-D4": 129.7, "ωB97M(2)": 142.6, "CCSD(T)": 144.2}, {"member": "Hf(vinyl)(NMe2)3 (X = vinyl, vinyl)", "ωB97M-V": 195.2, "PBE0-D3(BJ)": 200.6, "r²SCAN-D4": 191.3, "ωB97M(2)": 193.4, "CCSD(T)": 195.6}, {"member": "Hf(NHMe)(NMe2)3 (X = NHMe, methylamido)", "note": "In enthalpy the saddle lies below the separate products, so parting those takes more than this barrier.", "ωB97M-V": 173.4, "PBE0-D3(BJ)": 188.6, "r²SCAN-D4": 181.5, "ωB97M(2)": 176.2, "CCSD(T)": 176.3}, {"member": "Hf(NHEt)(NMe2)3 (X = NHEt, ethylamido)", "note": "In enthalpy the saddle lies below the separate products, so parting those takes more than this barrier.", "ωB97M-V": 153.4, "PBE0-D3(BJ)": 163.2, "r²SCAN-D4": 154.3, "ωB97M(2)": 156.3, "CCSD(T)": 158.8}, {"member": "Hf(NHiPr)(NMe2)3 (X = NHiPr, isopropylamido)", "note": "In enthalpy the saddle lies below the separate products, so parting those takes more than this barrier.", "ωB97M-V": 143.1, "PBE0-D3(BJ)": 150.4, "r²SCAN-D4": 142.5, "ωB97M(2)": 145.8, "CCSD(T)": 149.5}, {"member": "Hf(NMe2)4 (X = NMe2, dimethylamido)", "note": "In enthalpy the saddle lies below the separate products, so parting those takes more than this barrier.", "ωB97M-V": 171.1, "PBE0-D3(BJ)": 180.9, "r²SCAN-D4": 170.4, "ωB97M(2)": 173.3, "CCSD(T)": 173.1}, {"member": "Hf(NMe2)3(NEtMe) (X = NEtMe, ethylmethylamido)", "note": "In enthalpy the saddle lies below the separate products, so parting those takes more than this barrier.", "ωB97M-V": 157.2, "PBE0-D3(BJ)": 167.3, "r²SCAN-D4": 159.2, "ωB97M(2)": 160.9, "CCSD(T)": 163.3}, {"member": "Hf(NMe2)3(NEt2) (X = NEt2, diethylamido)", "note": "In enthalpy the saddle lies below the separate products, so parting those takes more than this barrier.", "ωB97M-V": 153.5, "PBE0-D3(BJ)": 162.4, "r²SCAN-D4": 153.7, "ωB97M(2)": 156.5, "CCSD(T)": 159.8}, {"member": "Hf(NMe2)3(NiPr2) (X = NiPr2, diisopropylamido)", "note": "In enthalpy the saddle lies below the separate products, so parting those takes more than this barrier.", "ωB97M-V": 151.0, "PBE0-D3(BJ)": 157.5, "r²SCAN-D4": 145.9, "ωB97M(2)": 153.1}, {"member": "Hf(NMe2)3(OMe) (X = OMe, methoxo)", "note": "In enthalpy the saddle lies below the separate products, so parting those takes more than this barrier.", "ωB97M-V": 233.5, "PBE0-D3(BJ)": 246.7, "r²SCAN-D4": 243.6, "ωB97M(2)": 235.4, "CCSD(T)": 241.2}, {"member": "Hf(NMe2)3(OEt) (X = OEt, ethoxo)", "note": "In enthalpy the saddle lies below the separate products, so parting those takes more than this barrier. ", "ωB97M-V": 202.2, "PBE0-D3(BJ)": 212.2, "r²SCAN-D4": 207.8, "ωB97M(2)": 205.1, "CCSD(T)": 213.5}, {"member": "Hf(NMe2)3(O2CH) (X = O2CH, formato)", "ωB97M-V": 181.7, "PBE0-D3(BJ)": 175.7, "r²SCAN-D4": 172.2, "ωB97M(2)": 180.9, "CCSD(T)": 189.3}], "agreement": {"margin": 4.0, "all methods": {"on_each_member's_sign": {"agree": 17, "disagree": 0}, "on_each_pair's_order": {"agree": 119, "disagree": 2, "too_close_to_tell": 15}}, "PBE0-D3(BJ) against ωB97M-V": {"on_each_member's_sign": {"agree": 17, "disagree": 0}, "on_each_pair's_order": {"agree": 121, "disagree": 2, "too_close_to_tell": 13}, "mean_difference": 5.61, "mean_absolute_difference_as_percent_of_the_mean_size": 4.2, "mean_absolute_difference_in_changes_between_members_as_percent_of_their_mean_size": 20.8}, "r²SCAN-D4 against ωB97M-V": {"on_each_member's_sign": {"agree": 17, "disagree": 0}, "on_each_pair's_order": {"agree": 120, "disagree": 1, "too_close_to_tell": 15}, "mean_difference": -2.44, "mean_absolute_difference_as_percent_of_the_mean_size": 3.5, "mean_absolute_difference_in_changes_between_members_as_percent_of_their_mean_size": 23.1}, "ωB97M(2) against ωB97M-V": {"on_each_member's_sign": {"agree": 17, "disagree": 0}, "on_each_pair's_order": {"agree": 127, "disagree": 0, "too_close_to_tell": 9}, "mean_difference": 1.62, "mean_absolute_difference_as_percent_of_the_mean_size": 1.2, "mean_absolute_difference_in_changes_between_members_as_percent_of_their_mean_size": 5.1}, "CCSD(T) against ωB97M-V": {"on_each_member's_sign": {"agree": 15, "disagree": 0}, "on_each_pair's_order": {"agree": 97, "disagree": 0, "too_close_to_tell": 8}, "mean_difference": 4.32, "mean_absolute_difference_as_percent_of_the_mean_size": 2.6, "mean_absolute_difference_in_changes_between_members_as_percent_of_their_mean_size": 11.4}}}]}